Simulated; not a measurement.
{"formula": "Mg(SCN)2·4H2O", "space_group": "P2_1/c", "property": "effective masses", "method": {"name": "r²SCAN+rVV10 without spin–orbit coupling or phonons, as the bare bands' conductivity masses, averaged over each edge's carriers at 300 K", "program": "The DFT code and BoltzTraP2 26.3.1"}, "notes": ["A carrier's mass is the harmonic mean over directions.", "The distance to the next band is the least at one k-point, among the states within 0.1 eV of the edge.", "The remaining notes are on the crystal's structure and ground state.", "In a crystal of molecules, the gap in r²SCAN+rVV10 was typically 35 to 45% narrower than by G₀W₀ in our tests."], "caution": "Some of these results are doubtful; see the notes after them.", "values": {"electron_mass_mₑ": 0.84, "electron_masses_by_direction_mₑ": {"at 5° from the normal to the bc plane": 0.75, "along b": 0.87, "at 5° from c": 0.93}, "electron_density_of_states_mass_mₑ": 0.82, "effective_density_of_conduction_states_at_300_K_per_cm3": 1.9e+19, "conduction_bottom_at": "Γ", "distance_to_the_next_conduction_band_eV": 0.36, "hole_mass_mₑ": 4.1, "hole_masses_by_direction_mₑ": {"along c": 1.9, "along b": 6.3, "normal to the bc plane": 29}, "hole_density_of_states_mass_mₑ": 4.9, "effective_density_of_valence_states_at_300_K_per_cm3": 2.7e+20, "valence_top_at": "Γ", "distance_to_the_next_valence_band_eV": 0.0}, "structure": {"cell": {"a": 7.683, "b": 9.063, "c": 7.031, "beta": 112.07}, "sites": [["N", "4e", 0.1866, 0.176, 0.1071], ["H", "4e", 0.1168, 0.693, 0.825], ["H", "4e", 0.2058, 0.5385, 0.896], ["H", "4e", 0.243, 0.5611, 0.3266], ["H", "4e", 0.3198, 0.6273, 0.5429], ["Mg", "2a", 0, 0, 0], ["C", "4e", 0.2829, 0.2197, 0.6434], ["O", "4e", 0.1017, 0.5883, 0.7902], ["O", "4e", 0.2032, 0.619, 0.4213], ["S", "4e", 0.4169, 0.0736, 0.6876]], "relaxed_in": "r²SCAN+rVV10", "starting_structure": "a measured one from the Crystallography Open Database"}, "ground_state": {"method": "r²SCAN+rVV10", "program": "dft", "energy_above_hull_meV_per_atom": 115, "magnetic_order": "none"}, "notes_on_the_results": {"notes": ["The remaining notes are on the crystal's structure and ground state.", "Its volume ends 7% smaller and its cell's c ends 6% shorter than in the measured structure from which it began. The calculation leaves out thermal and zero-point expansion."], "on_the_method": {"known_error": "We have no test on crystals of molecules or on bands as narrow as its holes', whose masses depend strongly on the functional, and whose real carriers often hop as small polarons."}}, "run_times": {"this_property": ["r²SCAN+rVV10 single point with band energies, 5 runs (38 atoms, 24 k-points): from 12 s (bands at 40 k-points) to 60 s (bands at 320 k-points) on 16 vCPUs, summing to 2.4 min.", "BoltzTraP2, band interpolation and Boltzmann transport (38 atoms, 6 bands, 495 irreducible k-points): 6 s on 4 vCPUs (AMD EPYC).", "Together these used 39 vCPU-minutes."]}}